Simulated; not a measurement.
{"formula": "Ca2Ga2O2Se3", "space_group": "P-3m1", "property": "orbital make-up of the electronic states", "method": {"name": "r²SCAN+rVV10, with Löwdin's projections of the states", "program": "our DFT code", "known_error": "In our tests on 61 crystals, our DFT code and VASP agreed within 0.05 eV on a centre and 1 point on a share nine times in ten, but another choice of orbitals often changes a share by 10 to 60% of itself, and typically moves a centre by 0.1 eV, or by 0.3 for an early metal's d and 0.7 for a metal's p."}, "notes": ["Our DFT code projects the states on free atoms' orbitals, made orthogonal by Löwdin's method, and our own script averages over energy, so counts and shares are approximate.", "A shell's centre is the mean energy of the middle 80% of its filled states, over all its element's atoms, and its marks are the means around their 10% and 90% points. Its count includes its share of the bonds, so a formally empty shell has one too.", "What a shell has below the lowest energy that is counted, as in the 2s bands of N, O and F, is left out, so its count can be short.", "Energies are from the valence-band top, and states are counted down to −12 eV, or −17 for Ga 4s. A shell may have gaps between its marks, so its centre is a mean and needn't be a level. Weight in a distant band can pull a mark far out, and the centre too.", "The shares of the highest filled and the lowest empty state are means over any states that are degenerate with them. Those within 0.3 eV can differ, since a flatter band nearby can outweigh that state.", "The rest of the states lies in shells that aren't named, such as most elements' outer s, or in no orbital, as between the atoms. Most metals' empty p shells aren't projected on, so their neighbours' counts and shares take in part of that weight.", "The empty d shell of Ca is projected on for the shares, and not for the counts.", "The d shell of Ca is wide enough to take in part of the neighbours' states, so its weight in the filled states can be too high.", "These states are calculated without spin–orbit coupling, which would split Se 4p."], "caution": "The crystal's structure or ground state is in some doubt; see the notes after the results.", "structure": {"cell": {"a": 3.812, "c": 14.807}, "sites": [["Ca", "2d", "1/3", "2/3", 0.1233], ["Ga", "2d", "1/3", "2/3", 0.6859], ["O", "2d", "1/3", "2/3", 0.8057], ["Se", "1a", 0, 0, 0], ["Se", "2d", "1/3", "2/3", 0.3881]], "relaxed_in": "r²SCAN+rVV10", "starting_structure": "a calculated one, made by putting other elements into a structure from the Materials Project or the Crystallography Open Database and relaxing it with the learned potential PET-OMat"}, "values": {"filled_shells": {"Ga 4s": {"electrons_per_atom": 0.9, "centre_eV": -8.26, "lower_mark_eV": -14.5, "upper_mark_eV": -6.4}, "Ga 4p": {"electrons_per_atom": 1.1, "centre_eV": -4.92, "lower_mark_eV": -6.5, "upper_mark_eV": -3.8}, "O 2p": {"electrons_per_atom": 5.1, "centre_eV": -4.09, "lower_mark_eV": -5.8, "upper_mark_eV": -3.0}, "Se 4p": {"electrons_per_atom": 4.7, "centre_eV": -3.35, "lower_mark_eV": -6.6, "upper_mark_eV": -1.2}}, "shares_within_0.3_eV_of_the_valence_band_top_percent": {"Se 4p": 84, "Ca 3d": 12, "O 2p": 2, "the rest": 1}, "shares_within_0.3_eV_of_the_conduction_band_bottom_percent": {"Ga 4s": 40, "Se 4p": 14, "Ga 4p": 13, "O 2p": 5, "Ca 3d": 1, "the rest": 27}, "shares_of_the_highest_filled_state_percent": {"Se 4p": 85, "Ca 3d": 11, "O 2p": 3, "the rest": 1}, "shares_of_the_lowest_empty_state_percent": {"Ga 4s": 43, "Ga 4p": 12, "Se 4p": 9, "O 2p": 5, "Ca 3d": 1, "the rest": 30}}, "ground_state": {"method": "r²SCAN+rVV10", "program": "our DFT code", "energy_above_hull_meV_per_atom": 70, "magnetic_order": "none"}, "notes_on_the_results": {"notes": ["The remaining notes are on the crystal's structure and ground state.", "In r²SCAN+rVV10, a gap as narrow as this crystal's is often half the real one, or less."]}, "run_times": {"this_property": ["Our DFT code, r²SCAN+rVV10 single point with density of states, 2 runs (9 atoms, 243 k-points, 1,156-point k-mesh for the density of states): 12 to 14 s each on 16 vCPUs (AMD EPYC).", "Of these, the runs added for the analysis of the shells (methods run: r²SCAN+rVV10) used 3.2 vCPU-minutes.", "Of these, the runs added for the analysis of the band edges (methods run: r²SCAN+rVV10) used 3.7 vCPU-minutes.", "A calculation may also rest on runs that weren't added for it."]}}